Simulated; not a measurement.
{"formula": "Hg3AsSe4Br", "space_group": "P6_3mc", "property": "spin–orbit splittings at the band edges", "method": {"name": "r²SCAN with spin–orbit coupling", "program": "dft", "known_error": "In our tests on 11 semiconductors with no atom heavier than tellurium, r²SCAN's split-off energies were typically 5% under the measured ones (in Carrier and Wei, arXiv:cond-mat/0403409), while its gaps are usually too narrow, and its spin splittings have had only one test against measurement (Sakano et al., arXiv:1205.3005)."}, "notes": ["The bands, and so the gap, were made self-consistent with spin–orbit coupling, with no atom moved.", "Coordinates of k are in the reciprocal axes of the conventional cell.", "The remaining notes are on the crystal's structure and ground state.", "The gap in r²SCAN+rVV10 is typically 20 to 30% too narrow, by our tests."], "structure": {"cell": {"a": 7.768, "c": 9.442}, "sites": [["Hg", "6c", 0.4971, 0.5029, 0], ["As", "2a", 0, 0, 0.02], ["Se", "2b", "1/3", "2/3", 0.1422], ["Se", "6c", 0.1496, 0.8504, 0.3779], ["Br", "2b", "1/3", "2/3", 0.7182]], "relaxed_in": "r²SCAN+rVV10", "starting_structure": "a measured one from the Crystallography Open Database"}, "values": {"r²SCAN_gap_without_the_coupling_eV": 1.46, "r²SCAN_gap_with_the_coupling_eV": 1.43, "valence_top_at": "near k = (0.25, 0.17, 0)", "conduction_bottom_at": "near k = (0, 0, 0.31)", "valence_spin_splitting_meV": 67, "conduction_spin_splitting_meV": 0}, "measured": ["Measured: band gap 2.1 eV (optical absorption).", "Measured: optical gap 2.1 eV (taken as an indirect gap, at an unstated temperature, from a Tauc plot of absorption, on a single crystal)."], "ground_state": {"method": "r²SCAN+rVV10", "program": "dft", "energy_above_hull_meV_per_atom": 0, "magnetic_order": "none"}, "notes_on_the_results": {"notes": ["Without the coupling, neither edge is a threefold level that lies clear of the other bands, so no split-off energy is given.", "Spins at the valence edge: the band's two branches lie 67 meV apart. The edge is a valley away from the k-points at which time reversal makes them meet, so it has no linear coefficient. Of such points the band comes nearest to the edge at M, 35 meV lower, near which its branches part by 2αk, with α of 0.25 eV Å along [2 1 0], 0.06 along [0 1 0], and next to nothing at right angles to both.", "Spins at the conduction edge: the band's two branches lie within 1 meV of each other. The edge lies 0.125 Å⁻¹ from A, where time reversal makes them meet, and 186 meV lower than the band there. That is more than the splitting, so the edge has been moved by something else, and no linear coefficient describes it."]}, "run_times": {"this_property": ["r²SCAN single point, 2 runs (18 atoms): 18 s (3×3×3 k-mesh) and 34 s (100 k-points) on 4 vCPUs (AMD EPYC).", "r²SCAN single point with band energies, 2 runs (18 atoms, 3×3×3 k-mesh): 18 s (bands at 42 k-points) and 18 s (bands at 27 k-points) on 16 vCPUs (AMD EPYC).", "r²SCAN+SOC single point with band energies (18 atoms, 3×3×3 k-mesh, with a search for the band edges over many further k-points): 1.9 min on 16 vCPUs (AMD EPYC).", "Together these used 44 vCPU-minutes."]}}